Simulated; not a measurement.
{"formula": "KYS2", "space_group": "R-3m", "property": "Bader charges", "method": {"name": "r²SCAN+rVV10, with Bader's analysis of the density", "program": "our DFT code", "known_error": "In our tests on over 100 crystals, our DFT code's and VASP's mean charges of an element differed by 0.01 e in the median, and by about 0.3 e at most, in perchlorates, where our DFT code's match a calculation with all the electrons."}, "notes": ["A Bader charge is not an oxidation state: in a salt it's usually smaller, and in an alloy it also counts how the atoms share the space.", "Our own script averages the atoms' charges, and gives any maximum of the density on a bond between two like atoms of a non-metal or metalloid to those atoms.", "The remaining notes are on the crystal's structure and ground state.", "The gap in r²SCAN+rVV10 is typically 20 to 30% too narrow, by our tests."], "structure": {"cell": {"a": 4.025, "c": 21.805}, "sites": [["K", "3a", 0, 0, 0], ["Y", "3b", 0, 0, 0.5], ["S", "6c", 0, 0, 0.2348]], "relaxed_in": "r²SCAN+rVV10", "starting_structure": "a measured one from the Crystallography Open Database"}, "values": {"mean_charges_e": {"K": 0.8, "Y": 2.04, "S": -1.42}, "mean_basin_volumes_Å3": {"K": 20.6, "Y": 14.5, "S": 33.4}}, "ground_state": {"method": "r²SCAN+rVV10", "program": "our DFT code", "energy_above_hull_meV_per_atom": 0, "magnetic_order": "none"}, "run_times": {"this_property": ["Our DFT code, r²SCAN+rVV10 single point with Bader charges (4 atoms, 400 k-points): 7 s on 4 vCPUs (AMD EPYC)."]}}